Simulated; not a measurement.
{"formula": "C20H14CdO10", "space_group": "P-1", "property": "effective masses", "method": {"name": "r²SCAN+rVV10 without spin–orbit coupling or phonons, as the bare bands' conductivity masses, averaged over each edge's carriers at 300 K", "program": "The DFT code and BoltzTraP2 26.3.1"}, "notes": ["A carrier's mass is the harmonic mean over directions.", "The distance to the next band is the least at one k-point, among the states within 0.1 eV of the edge.", "Values are capped at 50 mₑ. A heavier mass is only rough, and the interpolation's noise can make it far too light.", "Coordinates of k are in the reciprocal axes of the conventional cell.", "The remaining notes are on the crystal's structure and ground state.", "In a crystal of molecules, the gap in r²SCAN+rVV10 was typically 35 to 45% narrower than by G₀W₀ in our tests."], "caution": "Some of these results are doubtful; see the notes after them.", "structure": {"cell": {"a": 6.608, "b": 6.716, "c": 10.401, "alpha": 94.42, "beta": 91.72, "gamma": 111.37}, "sites": [["Cd", "1a", 0, 0, 0], ["H", "2i", 0.0933, 0.6894, 0.4571], ["H", "2i", 0.1245, 0.6702, 0.9178], ["H", "2i", 0.1296, 0.424, 0.0846], ["H", "2i", 0.1578, 0.1961, 0.3718], ["H", "2i", 0.1702, 0.687, 0.6933], ["H", "2i", 0.226, 0.7096, 0.2347], ["H", "2i", 0.4557, 0.2512, 0.2226], ["C", "2i", 0.2308, 0.1986, 0.7514], ["C", "2i", 0.2548, 0.7119, 0.4962], ["C", "2i", 0.2985, 0.7115, 0.6267], ["C", "2i", 0.322, 0.2235, 0.4082], ["C", "2i", 0.3686, 0.2255, 0.5393], ["C", "2i", 0.3879, 0.735, 0.275], ["C", "2i", 0.4216, 0.7423, 0.4105], ["C", "2i", 0.4473, 0.2404, 0.8057], ["C", "2i", 0.4897, 0.2555, 0.3257], ["C", "2i", 0.4979, 0.2542, 0.949], ["O", "2i", 0.0058, 0.3063, 0.1155], ["O", "2i", 0.064, 0.1686, 0.8087], ["O", "2i", 0.2031, 0.1942, 0.6199], ["O", "2i", 0.3141, 0.6212, 0.0096], ["O", "2i", 0.3592, 0.1407, 0.0196]], "relaxed_in": "r²SCAN+rVV10", "starting_structure": "a measured one from the Crystallography Open Database"}, "values": {"electron_mass_mₑ": 9.8, "electron_masses_by_direction_mₑ": {"at 9° from [011]": 4.3, "at 6° from [110]": 18, "at 18° from [1−11]": "over 50"}, "electron_density_of_states_mass_mₑ": 9.5, "effective_density_of_conduction_states_at_300_K_per_cm3": 7.3e+20, "conduction_bottom_at": "zone-boundary point k = (0.5, −0.5, 0)", "distance_to_the_next_conduction_band_eV": 0.28, "hole_mass_mₑ": 9.4, "hole_masses_by_direction_mₑ": {"at 7° from [1−1−1]": 5.6, "at 29° from [01−1]": 9.2, "at 24° from the normal to the bc plane": 33}, "hole_density_of_states_mass_mₑ": 9.1, "effective_density_of_valence_states_at_300_K_per_cm3": 6.9e+20, "valence_top_at": "zone-boundary point k = (0.5, 0, 0)", "distance_to_the_next_valence_band_eV": 0.07}, "ground_state": {"method": "r²SCAN+rVV10", "program": "dft", "energy_above_hull_meV_per_atom": 195, "magnetic_order": "none"}, "notes_on_the_results": {"notes": ["Electrons, whose edge lies at the zone-boundary point k = (0.5, −0.5, 0): 4.34 mₑ at 9° from [011], 17.5 at 6° from [110] and 59 at 18° from [1−11], with a harmonic mean of 9.84. Their density-of-states mass, with all bands and valleys, is 9.46 mₑ. At the edge's own wavevector, the next band lies 0.41 eV higher. Among the states within 0.1 eV of the edge, that vertical distance falls to about 0.28 eV.", "HSE06 puts the valence top near k = (−0.46, 0.15, 0.03), so the holes' masses may differ from these."], "on_the_method": {"known_error": "We have no test on crystals of molecules or on bands as narrow as its electrons' and holes', whose masses depend strongly on the functional, and whose real carriers often hop as small polarons."}}, "run_times": {"this_property": ["r²SCAN+rVV10 single point with band energies, 6 runs (45 atoms, 24 k-points): from 5 s (bands at 1 k-point) to 37 s (bands at 320 k-points) on 16 vCPUs (AMD EPYC), summing to 2.0 min.", "BoltzTraP2, band interpolation and Boltzmann transport (45 atoms, 6 bands, 343 irreducible k-points): 8 s on 4 vCPUs (Intel Xeon).", "Together these used 33 vCPU-minutes."]}}